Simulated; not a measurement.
{"formula": "LaIr2", "space_group": "Fd-3m", "property": "relaxed structure and ground state", "method": {"name": "PBE", "program": "VASP 6.6.1", "in_general": "The crystal is relaxed with density functional theory in VASP, a plane-wave PAW code, using PBE, a GGA functional, with spin. DFT starts from a learned potential's guess (PET-MAD or PET-OMat) where that lies near the starting structure, and from the starting structure too where the guess goes far. A few collinear magnetic orders are tried wherever a moment survives, and the relaxation keeps the starting symmetry unless such an order lowers it. All this is at 0 K, for perfectly ordered crystals, without zero-point energy, spin–orbit coupling, a Hubbard U or long-range dispersion forces. VASP gives the energies, forces and stresses, and our own optimiser moves the atoms and the cell, with the stress corrected for the finite cutoff."}, "values": {"volume_Å3_per_atom": 19.31, "density_g_per_cm3": 15.01, "formation_energy_eV_per_atom": -0.715, "band_gap_eV": 0.0, "magnetic_order": "none"}, "structure": {"origin_choice": 2, "cell": {"a": 7.738}, "sites": [["La", "8a", 0.125, 0.125, 0.125], ["Ir", "16d", 0.5, 0.5, 0.5]], "relaxed_in": "PBE", "starting_structure": "a measured one from the Crystallography Open Database", "before_relaxation": {"space_group": "Fd-3m", "origin_choice": 2, "cell": {"a": 7.686}, "sites": [["La", "8a", 0.125, 0.125, 0.125], ["Ir", "16d", 0.5, 0.5, 0.5]]}}, "measured": ["Measured at an unlisted temperature: a = 7.686 Å (Compton and Matthias, Acta Crystallographica 12, 651, 1959; COD 2310884). The relaxed volume is 2.0% larger."], "notes_on_the_results": {"notes": ["Relaxed LaIr₂: space group Fd-3m, 6 atoms in the primitive cell, 19.31 Å³ per atom, 15.01 g/cm³", "Neighbours: La has 12 Ir at 3.21 Å and 4 La at 3.35 Å. Ir has 6 Ir at 2.74 Å and 6 La at 3.21 Å [icosahedron].", "Formation energy: −0.715 eV per atom, from double hcp La (space group P6_3/mmc) and fcc Ir (space group Fm-3m).", "Magnetism: no moments. No lower state came from starting with parallel spins.", "Band gap (PBE): none, so it is a metal. The density of states at the Fermi level, averaged over about 0.1 eV, is 0.38 per eV per atom."]}, "run_times": {"this_calculation": ["VASP, PBE single point, 4 runs (6 atoms): from 22 s (6×6×6 k-mesh, light settings) to 39 s (6×6×6 k-mesh, spin-polarised, light settings) on 16 vCPUs (AMD EPYC), summing to 1.9 min.", "The learned potential PET-OMat, finite-difference Hessian to precondition DFT's relaxation (6 atoms): 11 s on 4 vCPUs (AMD EPYC).", "VASP, PBE relaxation (6 atoms, 6×6×6 k-mesh, 2 steps): 39 s on 16 vCPUs (AMD EPYC).", "VASP, PBE single point with band energies (6 atoms, 7×7×7 k-mesh, bands at 45 k-points): 44 s on 16 vCPUs (AMD EPYC).", "Together these used 54 vCPU-minutes."]}}